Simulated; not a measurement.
{"formula": "Fe2Pt8Ag", "space_group": "C2/m", "property": "plasma frequency and Fermi velocity", "method": {"name": "r²SCAN", "program": "The DFT code and BoltzTraP2 26.3.1", "known_error": "In our tests on 28 metals, its plasma frequencies missed the measured ones by 13% in the median and were mostly too high, most of all in the magnets Fe and FeSn, at 1.7 and 2.6 times the measured."}, "notes": ["BoltzTraP2 interpolated the bands from 2740 irreducible k-points. The sums over the Fermi surface are at 300 K, without spin–orbit coupling. The plasma frequency is Drude's, unscreened. All electrons are taken to have one mean free path λ, which isn't calculated. Correlations that make electrons heavier are left out.", "These are the figures of the magnetic order that is given, and can change much with that order.", "The remaining notes are on the crystal's structure and ground state.", "r²SCAN puts the magnetic metals Cr, Fe and Co too low in energy beside many of their compounds, so one that has been made can seem unstable, most of all where that element is among its competing phases.", "r²SCAN can give a metal moments that are too large, or that the real one lacks, and can choose the wrong order."], "values": {"plasma_frequency_eV": 3.56, "rms_fermi_velocity_1e5_m_per_s": 3.39, "resistivity_times_mean_free_path_1e-16_ohm_m2": 15.8, "lowest_plasma_frequency_eV": 3.35, "highest_plasma_frequency_eV": 3.69, "resistivity_times_mean_free_path_along_best_axis_1e-16_ohm_m2": 14.3, "resistivity_times_mean_free_path_along_worst_axis_1e-16_ohm_m2": 18.1, "spin_polarisation_of_current_percent": 33}, "structure": {"cell": {"a": 14.059, "b": 3.91, "c": 6.27, "beta": 106.35}, "sites": [["Fe", "4i", 0.2731, 0, 0.349], ["Pt", "4i", 0.1006, 0, 0.465], ["Pt", "4i", 0.1829, 0, 0.916], ["Pt", "4i", 0.3544, 0, 0.7932], ["Pt", "4i", 0.4516, 0, 0.2785], ["Ag", "2a", 0, 0, 0]], "relaxed_in": "r²SCAN", "starting_structure": "a calculated one from the Alexandria database"}, "ground_state": {"method": "r²SCAN", "program": "dft", "energy_above_hull_meV_per_atom": 60, "magnetic_order": "ferromagnetic"}, "notes_on_the_results": {"notes": ["The plasma frequency is 3.69 eV at 10° from c, 3.63 along b and 3.35 at 10° from the normal to the bc plane, with a root mean square of 3.56.", "The resistivity times λ is 14.3 × 10⁻¹⁶ Ω m² along b, 15.4 at 4° from c and 18.1 at 4° from the normal to the bc plane, with a harmonic mean of 15.8.", "The mean plasma frequency is 2.91 eV for the majority spin and 2.06 eV for the minority spin, which add in squares. In these sums the two spins have 0.23 and 0.40 states per eV and atom, with root-mean-square velocities of 4.58 and 2.46 × 10⁵ m/s. With one relaxation time, the current's spin polarisation is 33%, in favour of the majority spin."]}, "run_times": {"this_property": ["r²SCAN single point with band energies, 17 runs (11 atoms, 588 k-points, spin-polarised): from 34 s (bands at 192 k-points) to 93 s (bands at 316 k-points) on 16 vCPUs, summing to 14 min.", "BoltzTraP2, band interpolation and Boltzmann transport, 4 runs (11 atoms, 16 bands): from 11 s (128 irreducible k-points) to 56 s (2,740 irreducible k-points) on 4 vCPUs (AMD EPYC), summing to 99 s.", "Together these used 3.8 vCPU-hours."]}}